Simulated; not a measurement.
{"fragment": "Ir(acac)(CO)2", "formula": "IrC7H7O4", "abbreviations": {"acac": "acetylacetonate, C5H7O2"}, "face": "Ir(100)", "about": "Part of a network of reactions for the thermal atomic layer deposition of Ir on itself. The slab was cut from the crystal at rev-vdW-DF2's lattice (a = 3.859 Å), and is 7.7 Å thick, with its lowest 60% of atoms held. In rev-vdW-DF2 its surface energy is 22% above that of the lowest face that was tried, (111). In rev-vdW-DF2's tests of this slab with Cl, CO and an adatom, a finer k-mesh than the energies' moved an energy of adsorption by up to 0.009 eV (0.5%), a wider cell (where the site was the same) by 0.02 eV (0.9%), and more held layers by 0.06 eV (3.3%), where the percentages are of those energies' mean size. This face is as it was cut. A real clean Ir(100) takes on a denser, nearly hexagonal top layer, which many adsorbates undo, and which wasn't calculated.", "method": "Plane-wave PAW DFT. rev-vdW-DF2 made the structures and vibrations, from starts that learned potentials proposed, and r²SCAN+rVV10, optB88-vdW and RPBE are single points on those structures. optB88-vdW is close kin to rev-vdW-DF2, so their agreement shows little, and RPBE has no dispersion, so it binds large fragments too weakly. A star marks what is adsorbed. Each fragment is alone in its cell on a clean face, where a film that grows is crowded and rough. Energies are electronic, with no zero-point energy unless they say so. The slab is Ir125, with its lowest 75 atoms held, in a cell of 1.86 nm² by 25 Å, with a dipole correction. Its k-mesh is 2×2 shifted for structures and 3×3 shifted for energies, which are extrapolated from a Gaussian smearing of 0.2 eV. Each energy had a search for lower electronic states. rev-vdW-DF2's also tested for a magnet, and the other methods have spin only where it found one. Free molecules and solids were relaxed in rev-vdW-DF2 too, in cells and meshes of their own, and each method has one cutoff for them and the slab. Atoms count as bonded within 1.22 times the sum of their covalent radii plus 0.1 Å, and hollows of different stacking aren't told apart. Wavenumbers are with the slab held still, so by the reduced mass the stretch of a bond to one of its atoms is too low, by up to about half where that atom is much the lighter.", "search": "The learned potential PET-MAD relaxed 112 starts, which were made by bringing the free molecule down onto the face, and as that could put its centre on the slab, 72 more that were docked. It then tried 96 changes to the lowest. Another learned potential relaxed 144 more starts. DFT relaxed 4 of the proposed structures.", "known_errors": ["Against 9 binding energies of H, O and small molecules on Ru, Rh and Ir, derived from measurements, the mean absolute error was 0.33 eV (29% of the mean size) in rev-vdW-DF2, 0.49 (43%) in r²SCAN+rVV10, 0.33 (29%) in optB88-vdW and 0.29 (25%) in RPBE. In rev-vdW-DF2, all of them were too strong. RPBE's error is mostly that of NH₃ and two alkanes, which it binds too weakly or not at all. In rev-vdW-DF2, 7 differences between them of over 0.2 eV (0.61 on average) were 25% off, and 100% had the right sign. So rev-vdW-DF2 missed our pass mark (0.2 eV and 25%, with differences under 50% off and 85% right in sign). Trends between faces are barely tested. No measured case had a halogen, a precursor or a large ligand, or was on Mo or a compound.", "In all 26 whole reactions that were checked against tabulated enthalpies (of metal halides, carbonyls and RuO₄), all four methods put the way from the gaseous precursor to the film too far uphill, by a mean 1.6 to 1.9 eV a molecule (47% to 57% of the mean size). Their spread doesn't show this error, and how it's shared among the steps is unknown.", "A random 75 early fragments were searched again, about three times as hard and from another seed. In rev-vdW-DF2 that found a state over 0.1 eV lower (3% of a mean formation energy) in 6 of them, by at most 0.8 eV. The larger ones among them had had about 50 to 65 starts on PET-MAD, where later ones have 112."], "first_starts_that_became_something_else_on_PET-MAD": {"Ir(acac)(CO)* + CO*": 38, "Ir(acac)* + 2 CO*": 1}, "adsorption_energy_eV": {"reaction": "Ir(acac)(CO)2(g) → Ir(acac)(CO)2*", "rev-vdW-DF2": -3.47, "r²SCAN+rVV10": -4.1, "optB88-vdW": -3.37, "RPBE": -1.04, "range": "3.06 eV, 102% of their mean size (0.73 eV without RPBE)", "signs": "agree"}, "formation_energy_eV": {"reaction": "Ir(solid) + 7 CH4(g) + 4 H2O(g) → Ir(acac)(CO)2* + 14.5 H2(g)", "rev-vdW-DF2": 6.27, "r²SCAN+rVV10": 6.91, "optB88-vdW": 5.94, "RPBE": 9.34, "range": "3.40 eV, 48% of their mean size (0.97 eV without RPBE)", "signs": "agree"}, "desorption": {"about": "Whole, by detailed balance with an ideal gas, assuming that every collision sticks with no barrier, on 15 sites a nm². It may react sooner. The adsorbate's atoms vibrate harmonically on a rigid slab, with imaginary modes and those under 50 cm⁻¹ raised to that, which understates the entropy of what is loosely bound.", "°C": [200, 300, 400], "rev-vdW-DF2_zero_point_change_on_adsorbing_eV": -0.08, "free_energy_of_adsorption_at_10_Pa_eV": {"rev-vdW-DF2": [-2.01, -1.7, -1.4], "r²SCAN+rVV10": [-2.64, -2.33, -2.02], "optB88-vdW": [-1.91, -1.6, -1.3], "RPBE": [0.42, 0.73, 1.04]}, "log10_rate_constant_per_s": {"rev-vdW-DF2": [-17.8, -11.4, -6.9], "r²SCAN+rVV10": [-24.5, -16.9, -11.6], "optB88-vdW": [-16.8, -10.5, -6.2], "RPBE": [8.1, 10.0, 11.3], "range": [32.6, 26.9, 22.9], "range_without_RPBE": [7.7, 6.4, 5.4]}}, "in_rev-vdW-DF2": {"bonded": "Ir to 4 Ir; C to 1 Ir (×3); O to 1 Ir", "bonds_to_the_slab_Å": {"Ir1–Ir(s)": [2.7, 2.71, 2.75, 2.81], "C8–Ir(s)": [2.21], "C10–Ir(s)": [2.16], "O15–Ir(s)": [2.04], "C18–Ir(s)": [1.99]}, "own_bonds_Å": {"C2–C6": 1.5, "Ir1–O7": 2.2, "C6–O7": 1.26, "C6–C8": 1.47, "C8–C10": 1.51, "C10–C11": 1.52, "Ir1–O15": 2.25, "C10–O15": 1.42, "Ir1–C16": 1.89, "C16–O17": 1.15, "Ir1–C18": 2.05, "C18–O19": 1.18}, "bader_charge_e": -0.33, "bader_charges_e": {"Ir1": 0.63, "C2": 0.01, "C6": 0.83, "O7": -1.07, "C8": -0.12, "C10": 0.38, "C11": 0.03, "O15": -0.92, "C16": 0.98, "O17": -1.09, "C18": 0.83, "O19": -1.07}, "work_function_eV": {"clean": 5.81, "with_it": 5.36}, "d_band_centre_of_the_bonded_atoms_when_clean_eV": -2.03, "largest_move_of_a_slab_atom_Å": 0.15, "wavenumbers_cm-1": "45 56 65 72 81 90 96 119 123 146 162 184 216 230 238 252 299 362 390 394 425 434 458 463 468 517 526 553 607 657 759 826 922 934 979 999 1006 1047 1125 1158 1320 1334 1342 1397 1410 1420 1423 1480 1806 2010 2908 2940 2964 2993 3010 3027 3046", "poses_and_their_eV_above_it_on_the_structures_mesh": [["Ir to 4 Ir; C to 1 Ir (×3); O to 1 Ir", 0.0], ["Ir to 4 Ir; C to 1 Ir (×2)", 0.03], ["Ir to 4 Ir; C to 2 Ir; H to 1 Ir; C to 1 Ir (×2); O to 1 Ir", 0.29]], "structure_Å": "Ir1 0.00 0.00 1.96; C2 -3.23 -2.66 3.51; H3 -2.55 -3.52 3.41; H4 -4.21 -2.90 3.08; H5 -3.35 -2.46 4.59; C6 -2.62 -1.45 2.87; O7 -1.39 -1.27 3.10; C8 -3.51 -0.55 2.11; H9 -4.54 -0.68 2.49; C10 -3.21 0.94 2.02; C11 -3.89 1.78 3.09; H12 -3.70 2.85 2.91; H13 -3.49 1.51 4.08; H14 -4.98 1.61 3.08; O15 -1.84 1.30 1.98; C16 0.86 1.07 3.26; O17 1.42 1.74 4.01; C18 1.44 -1.44 2.12; O19 1.89 -2.02 3.05; Ir(s) -1.20 -1.35 -0.04; Ir(s) -1.23 1.46 0.03; Ir(s) 1.54 -1.37 0.13; Ir(s) 1.51 1.42 0.07; Ir(s) -3.91 -1.31 0.08; Ir(s) -3.95 1.40 0.05"}, "run_times": ["a search for a fragment's poses with the learned potential PET-MAD (144 atoms): 3,476 s on 16 vCPUs (AMD EPYC).", "relaxations with a learned potential, and not DFT (144 atoms): 64 s on one shared H100.", "rev-vdW-DF2 relaxation of a slab, 5 runs (125 to 144 atoms): 186 to 1,514 s each on 16 vCPUs (AMD EPYC, Intel Xeon).", "a run of the DFT code that needed more memory, 3 runs (125 to 144 atoms): 449 to 574 s each on 16 vCPUs (AMD EPYC, Intel Xeon).", "rev-vdW-DF2 single point on a slab, with a search for lower electronic states, 3 runs (125 to 144 atoms): 508 to 863 s each on 32 vCPUs (AMD EPYC, Intel Xeon).", "r²SCAN+rVV10 single point on a slab, with a search for lower electronic states, 2 runs (125 to 144 atoms): 405 to 929 s each on 16 vCPUs (AMD EPYC, Intel Xeon).", "optB88-vdW single point on a slab, with a search for lower electronic states, 2 runs (125 to 144 atoms): 155 to 738 s each on 16 vCPUs (AMD EPYC, Intel Xeon).", "RPBE single point on a slab, with a search for lower electronic states, 2 runs (125 to 144 atoms): 231 to 316 s each on 16 vCPUs (Intel Xeon).", "rev-vdW-DF2 single point on a slab, with a search for lower electronic states (125 atoms): 291 s on 16 vCPUs (Intel Xeon).", "rev-vdW-DF2 force constants of an adsorbate by finite differences in the DFT code, 4 runs (144 atoms): 1,676 to 2,731 s each on 16 vCPUs (AMD EPYC, Intel Xeon)."]}